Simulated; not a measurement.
{"formula": "C17H17ClN2O3", "space_group": "P-1", "property": "point defect", "of": {"defect": "H vacancy", "site": ["H", "2i", 0.1368, 0.5654, 0.3114]}, "method": {"name": "r²SCAN+rVV10 supercell at one k-point, searched from several starting structures in PBEsol, corrected for its size, and set against HSE06's band edges", "program": "VASP 6.6.1, with our DFT code for the band edges and the permittivity, and pydefect 0.10.1 for the correction"}, "notes": ["The remaining notes are on the crystal's structure and ground state.", "In a crystal of molecules, the gap in r²SCAN+rVV10 was typically 35 to 45% narrower than by G₀W₀ in our tests."], "caution": "Some of these results are doubtful; see the notes after them.", "values": {"host_band_gap_eV": 3.48, "stable_charges": [1, 0], "further_charges_may_be_stable": true, "transition_levels": [{"charges": "+1/0", "above_valence_band_eV": 0.38, "below_conduction_band_eV": 3.1}], "formation_energy_with_fermi_level_at_valence_band_top_eV": {"+1": 0.91, "0": 1.29}, "formation_energy_with_fermi_level_in_mid_gap_eV": 1.29, "growth_for_these_energies": {"chemical_potentials_from_elements_at_0_K_eV": {"H": -0.32}, "in_equilibrium_with": ["the phases into which the crystal would decompose, in its place", "elemental C", "solid CH₄ from the Materials Project", "solid H₂O from the Materials Project", "solid NH₃·H₂O"]}, "unpaired_electrons": {"+1": 0, "0": 1}, "capture_of_a_carrier": {"charge_before": 1, "captures": "electron", "zero_phonon_line_eV": 3.1, "relaxation_energy_eV": 0.27, "mean_phonon_energy_meV": 104, "huang_rhys_factor": null, "classical_barrier_to_nonradiative_capture_eV": 7.48, "emission_peak_if_radiative_eV": 2.83, "emission_width_at_300_K_eV": 0.4}}, "structure": {"cell": {"a": 8.297, "b": 9.509, "c": 11.107, "alpha": 112.41, "beta": 97.36, "gamma": 106.4}, "sites": [["C", "2i", 0.0124, 0.4633, 0.2704], ["C", "2i", 0.1009, 0.9589, 0.3169], ["C", "2i", 0.0781, 0.1029, 0.6707], ["C", "2i", 0.1038, 0.5289, 0.8399], ["C", "2i", 0.1259, 0.2681, 0.6715], ["C", "2i", 0.1493, 0.6498, 0.9719], ["C", "2i", 0.1649, 0.3999, 0.8151], ["C", "2i", 0.1788, 0.8751, 0.6742], ["C", "2i", 0.1951, 0.0293, 0.665], ["C", "2i", 0.2527, 0.6448, 0.0776], ["C", "2i", 0.3127, 0.2299, 0.1803], ["C", "2i", 0.3006, 0.1063, 0.235], ["C", "2i", 0.2668, 0.3942, 0.922], ["C", "2i", 0.2786, 0.2976, 0.611], ["C", "2i", 0.311, 0.5158, 0.0527], ["C", "2i", 0.307, 0.4174, 0.5648], ["C", "2i", 0.3934, 0.2189, 0.6141], ["H", "2i", 0.0132, 0.2681, 0.6091], ["H", "2i", 0.0404, 0.3517, 0.2312], ["H", "2i", 0.0449, 0.533, 0.6456], ["H", "2i", 0.045, 0.8035, 0.661], ["H", "2i", 0.1001, 0.7486, 0.9914], ["H", "2i", 0.1368, 0.5654, 0.3114], ["H", "2i", 0.2083, 0.1826, 0.0887], ["H", "2i", 0.2378, 0.8042, 0.604], ["H", "2i", 0.3079, 0.3419, 0.2556], ["H", "2i", 0.2855, 0.7403, 0.179], ["H", "2i", 0.3148, 0.9961, 0.1647], ["H", "2i", 0.3139, 0.2943, 0.9033], ["H", "2i", 0.3976, 0.155, 0.3307], ["H", "2i", 0.4372, 0.2593, 0.155], ["H", "2i", 0.3915, 0.5101, 0.1343], ["H", "2i", 0.3867, 0.8263, 0.4136], ["H", "2i", 0.4094, 0.666, 0.4484], ["O", "2i", 0.1271, 0.0579, 0.2573], ["O", "2i", 0.2137, 0.9141, 0.3545], ["O", "2i", 0.3586, 0.0965, 0.6526], ["N", "2i", 0.3212, 0.5173, 0.5265], ["N", "2i", 0.4555, 0.755, 0.4183], ["Cl", "2i", 0.3004, 0.9232, 0.8412]], "relaxed_in": "r²SCAN+rVV10", "starting_structure": "a measured one from the Crystallography Open Database"}, "ground_state": {"method": "r²SCAN+rVV10", "program": "our DFT code", "energy_above_hull_meV_per_atom": 246, "magnetic_order": "none"}, "notes_on_the_results": {"notes": ["Charges from +3 to −1 were calculated, in a supercell of 160 atoms whose images lie 10.7 Å apart. There, at one mean-value k-point, away from Γ, VASP relaxed ten defect structures with PBEsol, and then, with r²SCAN+rVV10, the best at each charge that the defect held. A relaxation stops, often at its first step in the second functional, once it is predicted to gain under 4 meV more in the first or 8 meV in the second, and that gain is counted. One that runs out of steps may have up to 50 meV left. The size correction (after Kumagai and Oba) uses a static permittivity of 3.1 to 3.6 by axis. Of three sites it is on the one that is lowest at a charge of +1, by 0.82 and 1.42 eV in PBEsol. Its other charges were started only there, and on another site its levels may differ. Of the 17 sites that H has, only three were calculated.", "Aligned by the mean electrostatic potential, HSE06's valence-band top lies 0.40 eV below r²SCAN+rVV10's, and its conduction-band bottom 0.44 eV above r²SCAN+rVV10's, whose gap is 2.64 eV with the supercell's settings. Unless it is said below, a deep level stays put while those edges move, so its depth changes by that edge's shift.", "At a charge of +1, its nearest C (at first 1.09 Å away) moves about 0.15 Å outwards. At a charge of 0, with one unpaired electron and 33% of the atoms' spin on one C, its nearest C (at first 1.09 Å away) moves about 0.05 Å outwards. At a charge of −1, its nearest C (at first 1.09 Å away) moves about 0.1 Å inwards.", "By these energies the crystal can't form from Cl₂, H₂, N₂ and O₂ at 1000 K and 1 bar (−1.20 eV for Cl, −0.71 eV for H, −1.03 eV for N and −1.10 eV for O), so, of the growths that its competing phases allow, the one that needs the least of those gases is taken, whether or not it is the best. These energies put the crystal 246 meV per atom above its competing phases of other formulas, so it is taken as level with them, which narrows the chemical potentials' range or fixes them.", "At a charge of +1 the defect can capture an electron from the conduction-band bottom, which frees 3.10 eV. The atoms then move, by 2.0 amu^½ Å in mass-weighted distance, and give 0.27 eV to phonons, so the emission peaks at 2.83 eV. Of that relaxation, 0.09 eV is the correction for the cell's size, mostly for the ions' polarisation beyond it. The motion and its forces are only those within the cell. By the forces that set off that motion, the phonons' mean energy is 104 meV, and so the Huang–Rhys factor is 2.6. That makes the band 0.39 eV wide at half its height in the cold, and 0.40 eV at 300 K. The two states' parabolas cross 7.5 eV up, which is the classical barrier to capture without light. Any error in HSE06's gap passes into these energies. Stiff modes rule the phonons' mean energy, and far softer ones the atoms' motion, so that Huang–Rhys factor can't be trusted. The electron is taken from its band's edge, though by this method it first traps itself in this crystal, by 0.84 eV, which would lower the zero-phonon line by as much. In our tests in GaN, this method's emission peaks were 0.15 to 0.9 eV too low.", "The energy at a charge of −1 turns on whether one of its orbitals shifts with a band edge from r²SCAN to HSE06, so neither that nor its levels are settled. Whether a charge more negative than 0 is stable isn't known, since that turns on an energy that this method can't give.", "These numbers aren't settled, and are only for information. With the Fermi level at the valence-band top, the formation energy came out at 4.55 eV at a charge of −1. Counted from the valence-band top, the runs put the level (0/−1) at 3.26 eV.", "No growth is in equilibrium with so unstable a crystal. Its own atoms' chemical potentials are on average 0.25 eV higher than those that are used, and one element's may be many times that, which would shift the formation energies, but not the levels.", "The level (+1/0) lies inside r²SCAN's own valence band, and would leave the gap if it moved with that edge to HSE06's. HSE06 often makes so wide a gap too narrow, by a few tenths of an eV or, in the widest, by over 2 eV, so levels may lie further from one edge or both than is given, and one just inside the true gap may be missed. The edges' error also passes into the formation energies of charged states, and of those with a shallow or localised carrier.", "The remaining notes are on the crystal's structure and ground state.", "The crystal's relaxation moved far from the starting structure.", "Its volume ends 8% smaller than in the measured structure from which it began. The calculation leaves out thermal and zero-point expansion."], "on_the_method": {"known_error": "This sort of defect wasn't checked systematically, but donors' levels deeper than 0.1 eV were 0.4 eV from measured ones on average, and anion vacancies' 0.6 eV; formation energies were 0.5 eV off for Schottky and Frenkel pairs, nearly all in halides, and a like calculation of neutral oxygen vacancies was 0.8 eV off."}}, "run_times": {"this_property": ["Our DFT code, r²SCAN single point, 2 runs (80 atoms): 20 s (60 k-points) and 29 s (12 k-points) on 16 vCPUs.", "Our DFT code, r²SCAN single point with band energies, 3 runs (80 atoms): from 35 s (12 k-points, bands at 81 k-points) to 62 s (12 k-points, bands at 70 k-points) on 16 vCPUs, summing to 2.5 min.", "Our DFT code, HSE06 single point with band energies (80 atoms, 12 k-points, bands at 4 k-points): 6.3 min on 32 vCPUs (Intel Xeon).", "Our DFT code, r²SCAN DFPT Γ-point phonons, permittivity and Born charges with their ground state (80 atoms, 36 k-points, further k-points of its own for the field's response): 36 min on 16 vCPUs (Intel Xeon).", "pydefect, finite-size charge corrections, 10 runs: 2 to 4 s each on 4 vCPUs, summing to 26 s.", "Its runs, timed or not, include those on the perfect crystal, and any on an element, but not those behind its hull of competing phases."]}}